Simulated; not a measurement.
{"formula": "Y3Ge6N11", "space_group": "P4bm", "property": "elastic stiffness", "method": {"name": "r²SCAN, from the stresses under small strains with the atoms relaxed, at 0 K", "program": "dft", "known_error": "In our tests of r²SCAN on semiconductors and insulators without moments, the bulk modulus was typically 6% from the measured one (167 crystals), and the shear modulus 4%, mostly too high (57)."}, "notes": ["The remaining notes are on the crystal's structure and ground state.", "The gap in r²SCAN is typically 20 to 30% too narrow, by our tests."], "caution": "Some of these results are doubtful; see the notes after them.", "structure": {"cell": {"a": 10.261, "c": 5.107}, "sites": [["Y", "2a", 0, 0, 0], ["Y", "4c", 0.1824, 0.6824, 0.0075], ["Ge", "4c", 0.379, 0.879, 0.0792], ["Ge", "8d", 0.0799, 0.2071, 0.5624], ["N", "2b", 0.5, 0, 0.1345], ["N", "4c", 0.3506, 0.8506, 0.726], ["N", "8d", 0.0795, 0.8165, 0.7082], ["N", "8d", 0.0857, 0.2123, 0.2026]], "relaxed_in": "r²SCAN", "starting_structure": "a calculated one from the Materials Project"}, "values": {"bulk_modulus_GPa": null, "shear_modulus_GPa": null, "young_modulus_GPa": null, "poisson_ratio": null, "elastically_stable": null, "elastic_constants_GPa": null, "density_g_per_cm3": 5.29}, "ground_state": {"method": "r²SCAN", "program": "dft", "energy_above_hull_meV_per_atom": 34, "magnetic_order": "none"}, "notes_on_the_results": {"notes": ["A strain of about 1% moves atoms by up to 0.58 Å, and that cell ends about 5 meV per atom below the relaxed crystal. So the crystal is unstable, or only a small barrier keeps it from a lower structure, and there are no reliable elastic constants. Atoms of the site N1, counting that element's sites in the structure's order, move furthest, one of them roughly along [1−10], under the strain ε₂ = +1%, ε₅ = −1.5% (x along a and y in the plane of a and b).", "A linear fit to the stresses all the same gives, in GPa, C₁₁ = 166, C₁₂ = 100, C₁₃ = 24.7, C₃₃ = 257, C₄₄ = 26.4, C₆₆ = 88.0 (atoms relaxed under strains of about 1%, x along a and y in the plane of a and b). Hill's mean of those gives a bulk modulus of 98.7 GPa and a shear modulus of 48.5 GPa. These numbers may be far off, and don't count as results.", "That fit includes the lower structure's stress, so its numbers aren't this crystal's."]}, "run_times": {"this_property": ["r²SCAN relaxation in a fixed cell for the elastic constants, 4 runs (40 atoms, 32 k-points): from 45 s (5 steps) to 98 s (8 steps) on 16 vCPUs (AMD EPYC), summing to 4.9 min."]}}